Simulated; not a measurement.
{"formula": "Zn2NiSeO6", "space_group": "C2/c", "property": "magnetic ordering temperature, exchange couplings and magnons", "method": {"name": "r²SCAN+U (U = 2.4 eV on Ni) fit to collinear orders' energies, with a classical Monte Carlo", "program": "The DFT code and UppASD 6.0.2", "known_error": "On oxides and fluorides with a U it was mostly too low, and came within a quarter of the measured ordering temperature for 7 of 9 in our first test but only 1 of 11 in a second, where it gave 0.1 to 2 times the measured one, and it was far too high for a ferromagnetic iodide."}, "notes": ["These values belong to the calculated collinear order, which may well not be the real one, and another order would have others.", "The couplings are from the energies of collinear orders, with the relaxed crystal held. 14 runs were made, in cells of up to 40 atoms. The k-meshes have 24 to 48 points.", "The model leaves out anisotropy, which can hold a collinear order against a small gain.", "The Curie–Weiss temperature is much rougher than an ordering temperature, and can have the wrong sign where couplings compete.", "A coupling's neighbours are the number of such pairs that an atom of its first site has, on average.", "With the same couplings, quantum spins S would have mean-field and Curie–Weiss temperatures (S + 1)/S times as large as these classical ones.", "With a U the couplings and magnons may still be too strong. Classical spins order too low, which can hide that in the temperature.", "The remaining notes are on the crystal's structure and ground state.", "In our tests on oxides of divalent Mn or Ni, the gap in r²SCAN with a U was mostly too narrow, by up to 1.8 eV.", "r²SCAN+U can choose the wrong magnetic order, or give one to a crystal that really has none."], "caution": "Some of these results are doubtful; see the notes after them.", "values": {"curie_temperature_K": null, "mean_field_temperature_K": null, "curie_weiss_temperature_K": 16, "model_keeps_the_order": false, "magnon_bandwidth_meV": null, "mean_spins_with_what_they_induce_μB": {"Ni": 2.0}, "chief_couplings": [{"pair": "Ni–Ni", "distance_Å": 2.97, "neighbours": 2, "J_meV": 2.16}, {"pair": "Ni–Ni", "distance_Å": 5.87, "neighbours": 2, "J_meV": -0.13}, {"pair": "Ni–Ni", "distance_Å": 6.42, "neighbours": 4, "J_meV": 0.01}]}, "structure": {"cell": {"a": 9.399, "b": 8.744, "c": 5.152, "beta": 96.38}, "sites": [["Zn", "8f", 0.1832, 0.0987, 0.2902], ["Ni", "4e", 0, 0.4155, 0.25], ["Se", "4e", 0, 0.76, 0.25], ["O", "8f", 0.1024, 0.2556, 0.061], ["O", "8f", 0.1089, 0.3994, 0.6245], ["O", "8f", 0.1202, 0.1017, 0.6419]], "relaxed_in": "r²SCAN+U (U = 2.4 eV on Ni)", "starting_structure": "a calculated one from the Alexandria database"}, "ground_state": {"method": "r²SCAN+U", "program": "dft", "energy_above_hull_meV_per_atom": 35, "magnetic_order": "ferromagnetic", "kind_of_order_is_decided_in_this_method": false}, "notes_on_the_results": {"notes": ["They are fitted to E = −Σ J e·e over pairs of unit vectors, so a positive J favours parallel spins. There are 5 couplings, out to 6.4 Å, which take in those of longer bonds. Of the couplings, 2 are too small to tell from none, and taken as none. The fit misses the energies by 0.02 meV per spin, where those energies span 4.6 meV per spin. One of the orders lies 0.19 meV per spin below the calculated order.", "All of one atom's couplings add up to: Ni +4.11 meV.", "Cooled in UppASD, the model ends in another collinear order, 0.21 meV per spin below this order. That gain is 9.3% of the cooled state's energy. In that state the Ni–Ni pairs at 5.87 Å that are parallel in this order have a mean cosine of −1.00, and the Ni–Ni pairs at 6.42 Å that are parallel in this order have a mean cosine of −1.00.", "In a classical Monte Carlo (UppASD) the cooled state orders at 5.0 K, against 18 K in mean field. Since that state isn't the collinear order that was calculated, neither of its temperatures is given as a value.", "The remaining notes are on the crystal's structure and ground state.", "The magnetic order is undecided, since the lowest states are too close to rank with confidence.", "The gap depends on the order: in r²SCAN+U and on the same k-points, another state, with opposed spins and no net moment, has a gap that is 0.14 eV wider."]}, "run_times": {"this_property": ["r²SCAN+U single point, 2 runs (20 atoms, 48 k-points, spin-polarised): 22 to 38 s each on 4 vCPUs (AMD EPYC).", "r²SCAN+U single point, 12 runs (40 atoms, spin-polarised): from 11 s (24 k-points) to 18 s (30 k-points) on 16 vCPUs (AMD EPYC), summing to 3.0 min.", "UppASD, classical Heisenberg Monte Carlo temperature scan with the model's ground state (2 spins and 8 couplings per cell, supercells of some thousands of spins): 39 s on 16 vCPUs (AMD EPYC).", "Together these used 63 vCPU-minutes."]}}